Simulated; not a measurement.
{"formula": "Li2Sb", "space_group": "P-62c", "property": "Seebeck coefficient against doping and temperature", "of": {"carriers": "electrons"}, "method": {"name": "Boltzmann equation at a constant relaxation time, on HSE06's bands with spin–orbit coupling, as our own script fitted them to its levels and r²SCAN's", "program": "The DFT code and BoltzTraP2 26.3.1", "known_error": "In our tests on five undoped semimetals at 300 K, it had the wrong sign in two, and missed the measured coefficients by 8 to 79 μV/K, while it gave another, Fe₂VAl, a false gap of about 1 eV. In later tests with the DFT code on ScAs and WSi₂, whose bands overlap by over 1 eV, it had the right signs, and missed their small coefficients by up to 7 μV/K. Our only test on a doped crystal whose bands overlap by over 0.1 eV in r²SCAN was Cu₃SbSe₄, which is really a semiconductor, and there it missed measured coefficients by up to 370 μV/K."}, "notes": ["Each mass is that of one parabolic band with as many electrons and the same conductivity or Seebeck coefficient. Those are of the electrons alone, and count the undoped crystal's own among them. The Seebeck mass is null where no such band was found.", "While one sign of carrier conducts, the coefficient depends on how the relaxation time changes with energy, and not on its length. The second set of values has scattering in proportion to the density of states, which in doped crystals missed measurements by more, nearly always falling short, and sometimes had the wrong sign. Among undoped semimetals it had the measured sign in CoSi, NbP, NbAs, TaAs and ScAs, but on r²SCAN's bands not in Fe₂VAl.", "Doping only moves the Fermi level in the static crystal's bands, which is crude at 10²¹ per cm³. Phonon drag and polarons are left out, and whether the crystal can be so doped or so heated isn't calculated."], "caution": "Some of these results are doubtful; see the notes after them.", "structure": {"cell": {"a": 7.941, "c": 6.521}, "sites": [["Li", "6g", 0.2915, 0, 0], ["Li", "6h", 0.0091, 0.6357, 0.25], ["Sb", "2b", 0, 0, 0.25], ["Sb", "4f", "1/3", "2/3", 0.5223]], "relaxed_in": "r²SCAN", "starting_structure": "a measured one from the Crystallography Open Database"}, "values": {"net_doping_per_cm3": [1e+18, 1e+19, 1e+20, 1e+21], "seebeck_coefficient_microvolt_per_K": {"300 K": [2, 2, null, null], "600 K": [9, 9, 9, 8], "900 K": [10, 10, 11, 4]}, "seebeck_coefficient_with_scattering_by_density_of_states_microvolt_per_K": {"300 K": [-39, -40, -51, -4], "600 K": [-86, -86, -94, -3], "900 K": [-94, -94, -95, 1]}, "seebeck_coefficient_by_axis_microvolt_per_K": {"a": {"300 K": [null, null, null, null], "600 K": [null, null, null, null], "900 K": [null, null, null, null]}, "c": {"300 K": [2, 2, null, null], "600 K": [8, 8, 8, 8], "900 K": [9, 9, 9, 3]}}, "conductivity_over_relaxation_time_1e18_per_ohm_m_s": {"300 K": [250, 250, 250, 200], "600 K": [250, 250, 240, 200], "900 K": [240, 240, 240, 210]}, "conductivity_over_relaxation_time_by_axis_1e18_per_ohm_m_s": {"a": {"300 K": [null, null, null, null], "600 K": [null, null, null, null], "900 K": [null, null, null, null]}, "c": {"300 K": [730, 730, 730, 600], "600 K": [720, 720, 720, 600], "900 K": [710, 710, 700, 620]}}, "undoped_seebeck_coefficient_microvolt_per_K": {"300 K": 2, "600 K": 9, "900 K": 10}, "undoped_seebeck_coefficient_with_scattering_by_density_of_states_microvolt_per_K": {"300 K": -39, "600 K": -85, "900 K": -94}, "undoped_seebeck_coefficient_by_axis_microvolt_per_K": {"a": {"300 K": null, "600 K": null, "900 K": null}, "c": {"300 K": 2, "600 K": 8, "900 K": 9}}, "undoped_conductivity_over_relaxation_time_1e18_per_ohm_m_s": {"300 K": 250, "600 K": 250, "900 K": 240}, "undoped_conductivity_over_relaxation_time_by_axis_1e18_per_ohm_m_s": {"a": {"300 K": null, "600 K": null, "900 K": null}, "c": {"300 K": 730, "600 K": 720, "900 K": 710}}, "undoped_carriers_of_each_sign_per_cm3": {"300 K": 8.1e+20, "600 K": 8.2e+20, "900 K": 8.3e+20}, "fermi_level_above_the_conduction_band_bottom_eV": {"300 K": [0.81, 0.81, 0.82, 1.06], "600 K": [0.82, 0.82, 0.84, 1.06], "900 K": [0.84, 0.84, 0.85, 1.07]}, "conductivity_mass_in_electron_masses": {"300 K": [0.1, 0.1, 0.1, 0.14], "600 K": [0.1, 0.1, 0.1, 0.14], "900 K": [0.11, 0.11, 0.11, 0.15]}, "seebeck_mass_in_electron_masses": {"300 K": [null, null, null, null], "600 K": [null, null, null, null], "900 K": [null, null, null, null]}, "overlap_of_these_bands_eV": 1.0}, "ground_state": {"method": "r²SCAN", "program": "dft", "energy_above_hull_meV_per_atom": 0, "magnetic_order": "none"}, "notes_on_the_results": {"notes": ["The bands are r²SCAN's, corrected by a fit to HSE06's own levels at 48 k-points. Near the edges the fit misses a point that is left out of it by about 10 meV, on average.", "The bands have an overlap of 1.00 eV, against an overlap of 0.83 eV in r²SCAN with spin–orbit coupling. A narrow gap or an overlap can change much with the method, and these results with it.", "Within 0.3 eV of their bottom, the conduction bands have minima at H (2 valleys). Valleys with a barrier of under 15 meV between them count as one. Where two bands cross, the interpolation can make the crossing look like a valley.", "The sums count the calculated bands' states within 1.2 eV of the band edges, with BoltzTraP2's limit on the Fermi function's argument (fd._FD_XMAX) set to 60. For the second set, our script finds the mean squared velocity at each energy in bins of 0.005 meV, on up to eight randomly shifted k-meshes.", "BoltzTraP2 interpolated the bands from 596 k-points that symmetry leaves distinct, and misses further points in and around the overlap by about 8 meV. As a check, the sums were repeated with those further points in the interpolation, and on a coarser mesh of the interpolated bands, each time with other random shifts. That changes the given tables of Seebeck coefficients and conductivities by 9% or less, with a coefficient's size taken as at least 86 μV/K and at most 500. Any that it changes by over 10%, or doesn't give, is null, as is an axis's coefficient wherever its conductivity is. So is any mass or power factor that rests on one, or itself changes by over 10%, or whose best doping isn't settled. The values along an axis are null wherever it conducts under 2% as well as the best, since the fit's errors of a few meV can exceed the bands' own dispersion along it.", "If the real crystal has a gap, even HSE06 may leave it too narrow or closed, since the structure was relaxed without one, which can move the bonds that set it.", "The undoped crystal's own electrons and holes change the coefficient by 10 μV/K or more up to 10²⁰ per cm³ at 300 K, up to 10²⁰ at 600 K and up to 10²⁰ at 900 K, and the second set's often at heavier doping and lower temperature too. Those values, of which some even have their sign reversed, hang on the overlap, and on giving electrons and holes the same relaxation time.", "The undoped values hang on the overlap, and the coefficient above all on the assumption that electrons and holes have the same relaxation time. At 300, 600 and 900 K the two sets disagree even in its sign, so the bands alone don't settle it.", "The values without an axis are for grains of all orientations side by side. It can conduct under 5% as well in the plane of a and b as it does at best, so the coefficient there is of little use, and a few carriers of the other sign can set it.", "No doping that was calculated gives the coefficient the carriers' own sign, so they have no power factor."]}, "run_times": {"this_property": ["r²SCAN+SOC single point with band energies, 9 runs (18 atoms, 189 k-points): from 34 s (bands at 20 k-points) to 90 s (bands at 121 k-points) on 16 vCPUs, summing to 8.5 min.", "Gaussian-process model of a hybrid's correction to the bands, 4 runs: 1 to 3 s each on 4 vCPUs (AMD EPYC), summing to 7 s.", "HSE06+SOC single point with band energies, 6 runs (18 atoms, 3×3×3 k-mesh, light settings): from 2.8 min (bands at 6 k-points) to 4.6 min (bands at 9 k-points) on 32 vCPUs (Intel Xeon), summing to 24 min.", "BoltzTraP2, band interpolation and Boltzmann transport, 3 runs (18 atoms, 24 bands): from 66 s to 1.8 min (both of those: 596 irreducible k-points) on 4 vCPUs (AMD EPYC), summing to 4.0 min.", "BoltzTraP2, band interpolation and search for valleys (18 atoms, 24 bands, 596 irreducible k-points): 9 s on 4 vCPUs (AMD EPYC).", "Together these used 15 vCPU-hours."]}}